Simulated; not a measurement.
{"formula": "Tl2CaMnBr6", "space_group": "R-3", "property": "relaxed structure and formation energy", "method": {"name": "r²SCAN+U+rVV10 (U = 1.7 eV on Mn)", "program": "our DFT code", "known_error": "On oxides and halides with a U in our tests, it missed measured formation enthalpies by 0.03 eV per atom and volumes by 2% on average. Its competing phases and elements may have used any of our builds. Put on one zero, their energies agreed within 0.13 meV per atom in nine of ten, but about one magnetic run in fifty ended in another state."}, "notes": ["A learned potential took the relaxation's first steps, and DFT finished it. No distortion of lower symmetry was looked for, except any that an order of spins or orbitals brings, so the crystal may be unstable against one.", "The values with spin–orbit coupling rest on a further run, with no atom moved and the spins started along c. All the others leave it out. In our tests on six compounds, our DFT code and VASP differed by 0.01 eV per atom on average in the coupling's effect on the formation energy.", "The hull is built from a list of measured and predicted phases of these elements, in the same method. Most of those were relaxed by a learned potential and then loosely by DFT, which in a few left the potential's cell as it was.", "The energies of the metals with a U, and of O₂, F₂ and Cl₂, each have a shift that is fitted to measured formation enthalpies.", "The formation energy is relative to hcp Tl, fcc Ca, Mn's fitted energy and solid Br₂.", "Our list of phases has no other structure of this formula, so none was compared.", "Its gap is called direct or indirect in the zone of the magnetic cell, which is twice as large as the crystal's primitive cell and folds its bands.", "In our tests on five chlorides and bromides, the gap in r²SCAN with a U was up to 1.5 eV too narrow.", "With spin–orbit coupling a gap in r²SCAN+U+rVV10 is usually too narrow, so it needn't be nearer the real one than the gap without.", "r²SCAN+U+rVV10 can choose the wrong magnetic order, or give one to a crystal that really has none."], "structure": {"cell": {"a": 7.734, "c": 18.15}, "sites": [["Tl", "6c", 0, 0, 0.2646], ["Ca", "3a", 0, 0, 0], ["Mn", "3b", 0, 0, 0.5], ["Br", "18f", 0.0157, 0.4316, 0.2496]], "relaxed_in": "r²SCAN+U+rVV10 (U = 1.7 eV on Mn)", "before_relaxation": {"source": "a calculated one from the Alexandria database", "space_group": "R-3", "cell": {"a": 7.819, "c": 18.7}, "sites": [["Tl", "6c", 0, 0, 0.2739], ["Ca", "3a", 0, 0, 0], ["Mn", "3b", 0, 0, 0.5], ["Br", "18f", 0.0179, 0.4353, 0.2492]]}}, "values": {"formation_energy_eV_per_atom": -1.431, "energy_above_hull_meV_per_atom": 41, "band_gap_eV": 3.93, "gap_is_direct": false, "least_direct_gap_eV": 4.04, "density_g_per_cm3": 5.21, "volume_Å3_per_atom": 31.34, "magnetic_order": "antiferromagnetic", "kind_of_order_is_decided_in_this_method": true, "net_moment_μB_per_formula_unit": 0.0, "formation_energy_with_spin_orbit_eV_per_atom": -1.392, "band_gap_with_spin_orbit_eV": 3.65, "dimensions_of_bonding": 3, "is_polar": false, "nearest_neighbours_Å": {"Mn–Br": 2.67, "Ca–Br": 2.85, "Tl–Br": 3.29}, "neighbours": {"Tl": "6 Br (3 at 3.29 and 3 at 3.54 Å) [3 more Br at 4.07 Å]", "Ca": "6 Br at 2.85 Å [CaBr₆ octahedron, angles 86 to 94°]", "Mn": "6 Br at 2.67 Å [MnBr₆ octahedron]", "Br": "1 Mn at 2.67 Å, 1 Ca at 2.85 Å and 2 Tl at 3.29 and 3.54 Å"}, "lowest_mixture_of_other_formulas": [{"formula": "TlCaBr3", "space_group": "Cmcm", "share_of_atoms": 0.5, "formation_energy_eV_per_atom": -1.785, "structure_is_from": "the Materials Project"}, {"formula": "TlMnBr3", "space_group": "Pnma", "share_of_atoms": 0.5, "formation_energy_eV_per_atom": -1.159, "structure_is_by_analogy": true}], "energy_above_that_mixture_meV_per_atom": 41}, "notes_on_the_results": {"notes": ["Through its 6 Br, Tl shares a face with 1 Mn, edges with 3 Tl and 3 Ca, and corners with 3 Mn. Through its 6 Br, Ca shares edges with 6 Tl, and corners with 6 Mn. Through its 6 Br, Mn shares faces with 2 Tl, and corners with 6 Tl and 6 Ca.", "The spins lie 7.5 Å or more apart and hardly couple, so they would be paramagnetic at all but the lowest temperatures.", "Occupations of the d shells' natural orbitals, out of 1 for each spin, with U = 1.7 eV on Mn: Mn, majority 1.00 × 5 and minority 0.10 × 2, 0.03, 0.02 × 2."]}, "run_times": {"relaxation_and_ground_state": ["The learned potential PET-OMat, first guess at the structure, which DFT may not use (10 atoms): 9 s on 4 vCPUs (AMD EPYC).", "Our DFT code, r²SCAN+U+rVV10 single point, 4 runs (spin-polarised): from 9 s (10 atoms, 3×3×3 k-mesh) to 16 s (20 atoms, 16 k-points, light settings) on 4 vCPUs (Intel Xeon), summing to 45 s.", "Our DFT code, r²SCAN+U+rVV10 single point, 2 runs (20 atoms, 16 k-points, spin-polarised, light settings): 9 to 11 s each on 16 vCPUs (Intel Xeon).", "Our DFT code, r²SCAN+U+rVV10 relaxation, 4 runs (spin-polarised): from 12 s (10 atoms, 3×3×3 k-mesh, 6 steps) to 27 s (10 atoms, 128 k-points, 2 steps) on 16 vCPUs (Intel Xeon), summing to 71 s.", "Our DFT code, r²SCAN+U+rVV10 single point with band energies, 5 runs (20 atoms, spin-polarised): from 16 s (64 k-points, bands at 26 k-points) to 44 s (64 k-points, bands at 36 k-points) on 16 vCPUs (Intel Xeon), summing to 2.4 min.", "Our DFT code, r²SCAN+U+rVV10+SOC single point with band energies, 2 runs (20 atoms, 16 k-points): 36 s (with a search for the band edges over many further k-points) and 67 s (bands at 10 k-points) on 16 vCPUs (Intel Xeon).", "Together these used 93 vCPU-minutes."]}}